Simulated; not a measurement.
{"fragment": "cyclo[CH2CH2CH2CH2CHCH]", "formula": "C6H10", "face": "C49-TiSi₂(021)", "about": "Part of a network of reactions for the thermal atomic layer deposition of TiSi2 on itself. The slab was cut from the crystal at rev-vdW-DF2's lattice (a = 3.537, b = 13.585, c = 3.572 Å), and is 8.6 Å thick, with its lowest 56% of atoms held and Si outermost. In rev-vdW-DF2 it had the lowest surface energy, by only 0.1%, of 34 endings of 9 low-index faces that aren't polar, each in its smallest cell, at chemical potentials midway between those of the film's equilibria with its two neighbouring solids. In rev-vdW-DF2's tests of this slab with Cl, CO and an adatom, a finer k-mesh than the energies' moved an energy of adsorption by up to 0.010 eV (0.7%), a wider cell (where the site was the same) by 0.01 eV (0.8%), and more held layers by 0.04 eV (3.3%), where the percentages are of those energies' mean size. By rev-vdW-DF2's static energies this ending would take up more Si even at the film's Si-poor limit, so a lone fragment here binds to a face that would probably be partly covered. The solid TiSi2 of a cycle's reactions is the usual form, against which this one's static energy is -0.015 eV an atom in rev-vdW-DF2. The film is taken to be this form of the crystal, though it may grow in another, or be amorphous.", "method": "Plane-wave PAW DFT. rev-vdW-DF2 made the structures and vibrations, from starts that learned potentials proposed, and r²SCAN+rVV10, optB88-vdW and RPBE are single points on those structures. optB88-vdW is close kin to rev-vdW-DF2, so their agreement shows little, and RPBE has no dispersion, so it binds large fragments too weakly. A star marks what is adsorbed. Each fragment is alone in its cell on a clean face, where a film that grows is crowded and rough. Energies are electronic, with no zero-point energy unless they say so. The slab is Ti30Si60, with its lowest 50 atoms held, in a cell of 1.36 nm² by 27.5 Å, with a dipole correction. Its k-mesh is 2×2 shifted for structures and 3×3 for energies, which are extrapolated from a Gaussian smearing of 0.2 eV. Each energy had a search for lower electronic states. rev-vdW-DF2's also tested for a magnet, and the other methods have spin only where it found one. Free molecules and solids were relaxed in rev-vdW-DF2 too, in cells and meshes of their own, and each method has one cutoff for them and the slab. Atoms count as bonded within 1.22 times the sum of their covalent radii plus 0.1 Å, and hollows of different stacking aren't told apart. Wavenumbers are with the slab held still, so by the reduced mass the stretch of a bond to one of its atoms is too low, by up to about half where that atom is much the lighter.", "search": "The learned potential PET-MAD relaxed 112 starts, which were made by docking it at random sites. It then tried 96 changes to the lowest. Another learned potential relaxed 144 more starts. DFT relaxed 3 of the proposed structures.", "known_errors": ["Against 9 binding energies of H, O and small molecules on Ru, Rh and Ir, derived from measurements, the mean absolute error was 0.33 eV (29% of the mean size) in rev-vdW-DF2, 0.49 (43%) in r²SCAN+rVV10, 0.33 (29%) in optB88-vdW and 0.29 (25%) in RPBE. In rev-vdW-DF2, all of them were too strong. RPBE's error is mostly that of NH₃ and two alkanes, which it binds too weakly or not at all. In rev-vdW-DF2, 7 differences between them of over 0.2 eV (0.61 on average) were 25% off, and 100% had the right sign. So rev-vdW-DF2 missed our pass mark (0.2 eV and 25%, with differences under 50% off and 85% right in sign). Trends between faces are barely tested. No measured case had a halogen, a precursor or a large ligand, or was on Mo or a compound.", "A random 75 early fragments were searched again, about three times as hard and from another seed. In rev-vdW-DF2 that found a state over 0.1 eV lower (3% of a mean formation energy) in 6 of them, by at most 0.8 eV. The larger ones among them had had about 50 to 65 starts on PET-MAD, where later ones have 112."], "adsorption_energy_eV": {"reaction": "cyclo[CH2CH2CH2CH2CHCH](g) → cyclo[CH2CH2CH2CH2CHCH]*", "rev-vdW-DF2": -1.18, "r²SCAN+rVV10": -1.37, "optB88-vdW": -1.18, "RPBE": -0.09, "range": "1.28 eV, 134% of their mean size (0.19 eV without RPBE)", "signs": "agree"}, "formation_energy_eV": {"reaction": "6 CH4(g) → cyclo[CH2CH2CH2CH2CHCH]* + 7 H2(g)", "rev-vdW-DF2": 4.04, "r²SCAN+rVV10": 4.54, "optB88-vdW": 4.04, "RPBE": 5.93, "range": "1.89 eV, 41% of their mean size (0.50 eV without RPBE)", "signs": "agree"}, "desorption": {"about": "Whole, by detailed balance with an ideal gas, assuming that every collision sticks with no barrier, on 15 sites a nm². It may react sooner. The adsorbate's atoms vibrate harmonically on a rigid slab, with imaginary modes and those under 50 cm⁻¹ raised to that, which understates the entropy of what is loosely bound.", "°C": [200, 300, 400], "rev-vdW-DF2_zero_point_change_on_adsorbing_eV": 0.02, "free_energy_of_adsorption_at_10_Pa_eV": {"rev-vdW-DF2": [0.18, 0.46, 0.74], "r²SCAN+rVV10": [-0.01, 0.27, 0.55], "optB88-vdW": [0.19, 0.47, 0.75]}, "log10_rate_constant_per_s": {"rev-vdW-DF2": [5.9, 8.0, 9.4], "r²SCAN+rVV10": [3.9, 6.3, 8.0], "optB88-vdW": [6.0, 8.0, 9.5], "range": [2.1, 1.7, 1.5]}, "unbound_at_this_structure_or_too_weakly_bound_for_a_rate_in": ["RPBE"]}, "in_rev-vdW-DF2": {"bonded": "C to 1 Si (×2)", "bonds_to_the_slab_Å": {"C1–Si(s)": [1.94], "C3–Si(s)": [1.99]}, "own_bonds_Å": {"C1–C3": 1.56, "C3–C5": 1.53, "C5–C8": 1.54, "C8–C11": 1.53, "C1–C14": 1.54, "C11–C14": 1.53}, "bader_charge_e": -1.13, "bader_charges_e": {"C1": -0.62, "C3": -0.54, "C5": 0.04, "C8": 0.05, "C11": 0.05, "C14": 0.05}, "work_function_eV": {"clean": 4.95, "with_it": 4.4}, "largest_move_of_a_slab_atom_Å": 0.25, "wavenumbers_cm-1": "44 93 99 173 224 245 311 314 435 469 595 652 771 820 851 853 907 950 993 1017 1020 1055 1058 1099 1165 1189 1200 1247 1258 1269 1303 1308 1322 1331 1420 1424 1433 1441 2630 2866 2892 2906 2911 2917 2952 2954 2966 2968", "poses_and_their_eV_above_it_on_the_structures_mesh": [["C to 1 Si (×2)", 0.0], ["C to 1 Si (×2); H to 1 Ti", 0.05], ["C to 1 Si (×2)", 0.18]], "structure_Å": "C1 0.00 0.00 1.17; H2 0.68 0.88 0.99; C3 -1.43 0.60 1.37; H4 -2.06 -0.24 1.72; C5 -1.39 1.66 2.48; H6 -0.75 2.50 2.16; H7 -2.40 2.08 2.64; C8 -0.86 1.05 3.79; H9 -0.80 1.83 4.56; H10 -1.58 0.29 4.15; C11 0.51 0.39 3.60; H12 0.84 -0.08 4.54; H13 1.26 1.17 3.35; C14 0.50 -0.65 2.47; H15 -0.16 -1.49 2.73; H16 1.51 -1.07 2.32; Si(s) 0.01 -1.12 -0.42; Si(s) -2.37 1.10 -0.30"}, "run_times": ["a search for a fragment's poses with the learned potential PET-MAD (106 atoms): 964 s on 16 vCPUs (Intel Xeon).", "relaxations with a learned potential, and not DFT (106 atoms): 15 s on one shared H100.", "rev-vdW-DF2 relaxation of a slab, 4 runs (90 to 106 atoms): 52 to 366 s each on 16 vCPUs (Intel Xeon).", "rev-vdW-DF2 single point on a slab, with a search for lower electronic states, 3 runs (90 to 106 atoms): 22 to 345 s each on 16 vCPUs (AMD EPYC).", "r²SCAN+rVV10 single point on a slab, with a search for lower electronic states, 2 runs (90 to 106 atoms): 124 to 311 s each on 16 vCPUs (AMD EPYC, Intel Xeon).", "optB88-vdW single point on a slab, with a search for lower electronic states, 2 runs (90 to 106 atoms): 68 to 135 s each on 16 vCPUs (Intel Xeon).", "RPBE single point on a slab, with a search for lower electronic states, 2 runs (90 to 106 atoms): 38 to 87 s each on 16 vCPUs (AMD EPYC, Intel Xeon).", "rev-vdW-DF2 force constants of an adsorbate by finite differences in the DFT code, 3 runs (106 atoms): 669 to 1,950 s each on 16 vCPUs (AMD EPYC, Intel Xeon)."]}